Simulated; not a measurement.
{"formula": "C10H16CoO10", "space_group": "P-1", "property": "electronic permittivity and Born charges", "method": {"name": "HSE06 perturbation theory, with the ions held, on the structure from r²SCAN+U+rVV10 (U = 2.3 eV on Co), in its magnetic order", "program": "dft", "known_error": "In our tests of HSE06 on 15 magnetic insulators, beside four in which it gave no value or didn't finish, the electronic permittivity was typically 6% from the measured one, and no crystal's mean error was much over 10%, except in two compounds of Eu, whose values were 20 and 51% too high, but no tested crystal was molecular or hydrogen-bonded or was made of layers or chains."}, "notes": ["The indices and the reflectance, at normal incidence, hold well below the gap and above the vibrations, and the polarisability is by Clausius and Mossotti's relation. A single permittivity is a mean over directions, and the single index and the reflectance follow from the mean electronic permittivity. The principal indices are listed lowest first, and the birefringence is their spread.", "Tensors have x along a and y in the plane of a and b, and a Born tensor is that of the atom at its site's listed position, with a row for each direction of the field. An element's sites are numbered in the structure's order.", "The structure's stability wasn't tested in HSE06.", "The remaining notes are on the crystal's structure and ground state.", "In our tests on oxides, the gap in r²SCAN with a U missed measured ones by 0.5 eV on average, and was about as often too wide as too narrow.", "r²SCAN+U+rVV10 can choose the wrong magnetic order, or give one to a crystal that really has none."], "caution": "The crystal's structure or ground state is in some doubt; see the notes after the results.", "values": {"electronic_permittivity": 2.62, "refractive_index": 1.62, "principal_refractive_indices": [1.47, 1.646, 1.726], "birefringence": 0.256, "reflectance_below_the_gap": 0.056, "electronic_polarisability_Å3_per_formula_unit": 26.1, "electronic_permittivity_tensor": [[2.63, 0.26, 0.3], [0.26, 2.58, -0.11], [0.3, -0.11, 2.64]], "born_charges_e": [{"site": "Co", "mean": 2.16, "tensor": [[1.93, -0.12, 0.06], [-0.24, 2.09, -0.28], [0.05, -0.24, 2.45]]}, {"site": "H1", "mean": 0.14, "tensor": [[0.13, 0.01, -0.06], [-0.01, 0.18, 0.03], [-0.05, 0.02, 0.12]]}, {"site": "H2", "mean": 0.64, "tensor": [[0.43, 0.31, 0.16], [0.23, 1.05, 0.24], [0.12, 0.19, 0.45]]}, {"site": "H3", "mean": 0.67, "tensor": [[0.53, -0.12, 0.57], [-0.04, 0.42, -0.04], [0.37, -0.13, 1.06]]}, {"site": "H4", "mean": 0.02, "tensor": [[0.02, -0.11, 0.01], [-0.09, 0.06, 0.1], [-0.07, -0.07, -0.02]]}, {"site": "H5", "mean": 0.09, "tensor": [[0.1, -0.13, -0.05], [-0.12, 0.05, -0.02], [-0.02, -0.04, 0.12]]}, {"site": "H6", "mean": 0.65, "tensor": [[0.81, 0.3, -0.02], [0.34, 0.6, -0.18], [-0.11, -0.26, 0.53]]}, {"site": "H7", "mean": 0.59, "tensor": [[0.79, -0.11, 0.27], [-0.04, 0.47, -0.06], [0.25, -0.05, 0.51]]}, {"site": "H8", "mean": 0.01, "tensor": [[0.03, -0.06, -0.02], [0.11, -0.06, -0.04], [-0.06, -0.11, 0.08]]}, {"site": "C1", "mean": -0.16, "tensor": [[-0.23, -0.07, 0.11], [0.2, -0.06, 0.04], [-0.12, -0.29, -0.18]]}, {"site": "C2", "mean": -0.14, "tensor": [[-0.21, 0.26, -0.15], [-0.05, 0.01, -0.25], [0.05, 0.11, -0.21]]}, {"site": "C3", "mean": 1.74, "tensor": [[1.69, 0.9, 0.29], [1.11, 1.78, -0.68], [0.18, -0.86, 1.76]]}, {"site": "C4", "mean": 0.68, "tensor": [[0.98, -0.05, 1.1], [0.18, -0.08, 0.36], [0.92, 0.2, 1.14]]}, {"site": "C5", "mean": 0.48, "tensor": [[0.68, 0.68, -0.15], [0.29, 0.7, 0.16], [0.1, 0.56, 0.06]]}, {"site": "O1", "mean": -1.54, "tensor": [[-1.69, -0.77, -0.51], [-0.9, -1.63, -0.11], [-0.25, 0.13, -1.29]]}, {"site": "O2", "mean": -1.17, "tensor": [[-1.24, -0.09, -0.04], [-0.11, -1.24, -0.05], [0.06, 0.04, -1.03]]}, {"site": "O3", "mean": -1.46, "tensor": [[-1.12, -0.36, -0.05], [-0.32, -1.47, 0.89], [-0.15, 0.84, -1.78]]}, {"site": "O4", "mean": -1.12, "tensor": [[-1.11, -0.07, -0.48], [-0.14, -1.12, 0.03], [-0.32, 0.13, -1.13]]}, {"site": "O5", "mean": -1.22, "tensor": [[-1.56, -0.47, -1.03], [-0.52, -0.69, -0.29], [-0.94, -0.27, -1.42]]}]}, "structure": {"cell": {"a": 4.816, "b": 5.573, "c": 11.721, "alpha": 93.82, "beta": 93.57, "gamma": 95.48}, "sites": [["Co", "1a", 0, 0, 0], ["H", "2i", 0.0329, 0.7011, 0.6459], ["H", "2i", 0.1594, 0.6915, 0.842], ["H", "2i", 0.2137, 0.366, 0.9232], ["H", "2i", 0.2794, 0.7268, 0.3897], ["H", "2i", 0.3344, 0.3673, 0.5108], ["H", "2i", 0.3951, 0.916, 0.849], ["H", "2i", 0.4528, 0.2943, 0.0132], ["H", "2i", 0.4963, 0.5691, 0.2988], ["C", "2i", 0.018, 0.8324, 0.5819], ["C", "2i", 0.1903, 0.2054, 0.5066], ["C", "2i", 0.1875, 0.7521, 0.2109], ["C", "2i", 0.2096, 0.0376, 0.5893], ["C", "2i", 0.3945, 0.7362, 0.3122], ["O", "2i", 0.0301, 0.3926, 0.7954], ["O", "2i", 0.2628, 0.8206, 0.8926], ["O", "2i", 0.2489, 0.9081, 0.1408], ["O", "2i", 0.2556, 0.3192, 1.0019], ["O", "2i", 0.4059, 0.0589, 0.6792]], "relaxed_in": "r²SCAN+U+rVV10 (U = 2.3 eV on Co)", "starting_structure": "a measured one from the Crystallography Open Database"}, "ground_state": {"method": "r²SCAN+U+rVV10", "program": "dft", "energy_above_hull_meV_per_atom": 147, "magnetic_order": "ferromagnetic", "kind_of_order_is_decided_in_this_method": false}, "notes_on_the_results": {"notes": ["The remaining notes are on the crystal's structure and ground state.", "Its volume ends 6% smaller than in the measured structure from which it began. The calculation leaves out thermal and zero-point expansion.", "The lowest calculated mixture of competing phases rests on the fitted energy of Co, with which that metal's compounds are usually off by 0.1 eV for each of its atoms, and seldom by over 0.3. Alloys and other metal-rich compounds of Co are left out in r²SCAN+U+rVV10, and one of them might lower the mixture.", "The magnetic order is undecided, since the lowest states are too close to rank with confidence."]}, "run_times": {"this_property": ["HSE06 single point (37 atoms, 9 k-points, spin-polarised): 27 s on 16 vCPUs (AMD EPYC).", "HSE06 DFPT permittivity and Born charges with their ground state (37 atoms, 9 k-points, further k-points of its own for the field's response, spin-polarised): 6.3 min on 16 vCPUs (Intel Xeon).", "Together these used 1.8 vCPU-hours."]}}